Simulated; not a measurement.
{"formula": "MnSb", "space_group": "Pmma", "property": "plasma frequency and Fermi velocity", "method": {"name": "r²SCAN", "program": "The DFT code and BoltzTraP2 26.3.1", "known_error": "In our tests on 28 metals, its plasma frequencies missed the measured ones by 13% in the median and were mostly too high, most of all in the magnets Fe and FeSn, at 1.7 and 2.6 times the measured."}, "notes": ["BoltzTraP2 interpolated the bands from 728 irreducible k-points. The sums over the Fermi surface are at 300 K, without spin–orbit coupling. The plasma frequency is Drude's, unscreened. All electrons are taken to have one mean free path λ, which isn't calculated. Correlations that make electrons heavier are left out.", "These are the figures of the magnetic order that is given, and can change much with that order.", "The remaining notes are on the crystal's structure and ground state.", "r²SCAN can give a metal moments that are too large, or that the real one lacks, and can choose the wrong order.", "r²SCAN's large moments on Mn made several metals' volumes over 5% too large in our tests."], "values": {"plasma_frequency_eV": 2.54, "rms_fermi_velocity_1e5_m_per_s": 3.42, "resistivity_times_mean_free_path_1e-16_ohm_m2": 29.4, "lowest_plasma_frequency_eV": 1.49, "highest_plasma_frequency_eV": 3.65, "resistivity_times_mean_free_path_along_best_axis_1e-16_ohm_m2": 16.0, "resistivity_times_mean_free_path_along_worst_axis_1e-16_ohm_m2": 66.7}, "structure": {"cell": {"a": 5.456, "b": 4.284, "c": 7.549}, "sites": [["Mn", "2a", 0, 0, 0], ["Mn", "2f", 0.25, 0.5, 0.1919], ["Sb", "2e", 0.25, 0, 0.4037], ["Sb", "2f", 0.25, 0.5, 0.8219]], "relaxed_in": "r²SCAN", "starting_structure": "a calculated one from the Open Quantum Materials Database"}, "ground_state": {"method": "r²SCAN", "program": "dft", "energy_above_hull_meV_per_atom": 137, "magnetic_order": "antiferromagnetic"}, "notes_on_the_results": {"notes": ["The plasma frequency is 3.65 eV along a, 1.96 along b and 1.49 along c, with a root mean square of 2.54. On their own k-mesh, these sums have 0.46 states per eV and atom at the Fermi level.", "The resistivity times λ is 16.0 × 10⁻¹⁶ Ω m² along a, 40.6 along b and 66.7 along c, with a harmonic mean of 29.4.", "The remaining notes are on the crystal's structure and ground state.", "The crystal lies 137 meV per atom above another structure of this formula, in space group P6_3/mmc."]}, "run_times": {"this_property": ["r²SCAN single point with band energies, 8 runs (16 atoms, 252 k-points, spin-polarised): from 38 s (bands at 56 k-points) to 2.6 min (bands at 320 k-points) on 16 vCPUs, summing to 13 min.", "BoltzTraP2, band interpolation and Boltzmann transport, 4 runs (16 atoms, 20 bands): from 3 s (120 irreducible k-points) to 6 s (728 irreducible k-points) on 4 vCPUs (AMD EPYC), summing to 17 s.", "Together these used 3.6 vCPU-hours."]}}